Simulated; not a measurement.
{"formula": "Ti3TaFe2", "space_group": "P4/mmm", "property": "optical response and colour of a metal", "method": {"name": "r²SCAN", "program": "dft", "known_error": "In our tests on 21 metals, its reflectance near 633 nm missed the measured one by 4 percentage points in the median, but by 19 to 28 in copper, TiN and AuAl₂, and in an earlier test by 38 in VN."}, "notes": ["The spectrum is that of independent particles, without local fields or spin–orbit coupling. The free electrons' damping isn't calculated, but taken as 0.1 eV. The transitions between bands are smeared by 0.1 eV, and their lifetimes, which would smooth peaks and dips, are left out.", "A reflectance is a flat surface's at normal incidence, and the colour is that of its mirror reflection in daylight. They and ε are means over polarisations. The film is free-standing and has that mean ε, and the sunlight is AM1.5G. The sphere is far smaller than the wavelength, and a value for a range is a mean over photon energy. The dip is the lowest clear local minimum from 390 to 750 nm, and its place is only rough.", "These are the figures of the magnetic order that is given, and can change much with that order. The plasma energy and colour can be far off if the moments are false.", "The lowest plasmon is taken as the first energy at which ε₁ rises through zero with an ε₂ under 2, or under 5 if that zero is sharp. The strongest peak of energy loss can lie far higher. Over 8 eV ε₁ often grazes zero, so the plasmon can be many eV wide, and another zero could have counted. Its energy hasn't been tested against measurement.", "The remaining notes are on the crystal's structure and ground state.", "r²SCAN puts the magnetic metals Cr, Fe and Co too low in energy beside many of their compounds, so one that has been made can seem unstable, most of all where that element is among its competing phases.", "r²SCAN can give a metal moments that are too large, or that the real one lacks, and can choose the wrong order."], "caution": "The crystal's structure or ground state is in some doubt; see the notes after the results.", "structure": {"cell": {"a": 2.983, "c": 9.797}, "sites": [["Ti", "1a", 0, 0, 0], ["Ti", "2g", 0, 0, 0.2973], ["Ta", "1d", 0.5, 0.5, 0.5], ["Fe", "2h", 0.5, 0.5, 0.152]], "relaxed_in": "r²SCAN", "starting_structure": "a calculated one from the Alexandria database"}, "values": {"unscreened_plasma_energy_of_free_electrons_eV": 4.01, "least_unscreened_plasma_energy_over_polarisations_eV": 3.13, "polarisation_of_plasmon_and_onset": "across c", "lowest_plasmon_eV": 18.16, "interband_onset_eV": null, "reflectance_percent": {"450 nm": 53, "550 nm": 54, "633 nm": 56, "650 nm": 56}, "permittivity_at_633_nm": {"ε1": 2.9, "ε2": 26}, "dip_in_reflectance": {"wavelength_nm": 440, "reflectance_percent": 53}, "interband_ε2": {"0.5 eV": 57, "0.75 eV": 49, "1 eV": 43, "1.25 eV": 37, "1.5 eV": 28, "2 eV": 25, "3 eV": 23, "5 eV": 12}, "colour_CIELAB": {"L*": 78, "a*": 1, "b*": 1, "C*": 1}, "sunlight_absorbed_by_an_opaque_piece_percent": 41, "daylight_through_a_10_nm_film_percent": 18, "width_of_hyperbolic_range_eV": 0.0, "absorption_of_a_small_sphere_in_water_um2_per_um3": {"400 to 700 nm": 10, "700 to 1350 nm": 4.3}, "mean_interband_ε2_from_800_to_2500_nm": 42}, "ground_state": {"method": "r²SCAN", "program": "dft", "energy_above_hull_meV_per_atom": 40, "magnetic_order": "ferrimagnetic", "kind_of_order_is_decided_in_this_method": false}, "notes_on_the_results": {"notes": ["The free electrons' plasma energy is 4.01 eV (4.4 across c and 3.1 along c). The plasmon is given for light polarised across c, where the crystal conducts best. That polarisation's ε₁ first rises through zero at 1.56 eV, but with an ε₂ of 26 that is too damped to count as a plasmon. The lowest zero that is sharp, or has little loss, is the plasmon at 18.16 eV.", "For light polarised across c, the ε₂ of the transitions between bands is already over 1 at 0.3 eV, the lowest energy that is looked at, so no onset is given. A clear window, in which it stays under 1 just above the plasmon, is looked for only where the plasmon lies under 5 eV.", "The absorption of a small sphere of it in water has no strong, clear peak between 0.5 and 5 eV, but rises to 39 μm² per μm³ by 5 eV. The sphere's plasmon needs ε₁ near −3.5 and a small ε₂.", "From 0.44 eV to 1.56 eV, ε₁ is negative for one polarisation and positive for another, and that is the widest of several such stretches. But to count as hyperbolic it has to be larger in size than ε₂ in both, and no such range is 0.05 eV wide. Within that stretch it comes nearest at 0.62 eV, where ε is −20 + 57i across c and 10 + 63i along c.", "The remaining notes are on the crystal's structure and ground state.", "The magnetic order is undecided, since the lowest states are too close to rank with confidence."]}, "run_times": {"this_property": ["r²SCAN single point with independent-particle optics (6 atoms, 972 k-points, 101 bands, k·p interpolation between the k-points, spin-polarised): 2.3 min on 4 vCPUs (AMD EPYC)."]}}